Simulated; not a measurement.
{"formula": "Mn2ZnN", "space_group": "Cmcm", "property": "relaxed structure and formation energy", "method": {"name": "r²SCAN", "program": "dft", "known_error": "On magnetic metals in our tests, it missed measured formation enthalpies by 0.08 eV per atom and volumes by 2% on average. Its competing phases and elements may have used any of our builds. Put on one zero, their energies agreed within 0.13 meV per atom in nine of ten, but about one magnetic run in fifty ended in another state."}, "notes": ["A learned potential took the relaxation's first steps, and DFT finished it. No distortion of lower symmetry was looked for, except any that an order of spins or orbitals brings, so the crystal may be unstable against one.", "The hull is built from a list of measured and predicted phases of these elements, in the same method. Most of those were relaxed by a learned potential and then loosely by DFT, which in a few left the potential's cell as it was.", "In our tests the cohesive energies of 22 transition metals missed by 0.4 eV per atom on average, and a compound carries its elements' errors in proportion.", "The states at the Fermi level are averaged over about 0.1 eV.", "A label such as Mn1 counts that element's sites, in the structure's order.", "r²SCAN can give a metal moments that are too large, or that the real one lacks, and can choose the wrong order.", "r²SCAN's large moments on Mn made several metals' volumes over 5% too large in our tests."], "values": {"formation_energy_eV_per_atom": -0.391, "energy_above_hull_meV_per_atom": 16, "cohesive_energy_eV_per_atom": 3.57, "band_gap_eV": 0.0, "states_at_fermi_level_per_eV_per_atom": 0.3, "unenhanced_sommerfeld_coefficient_mJ_per_K2_per_mol_of_atoms": 0.7, "density_g_per_cm3": 6.69, "volume_Å3_per_atom": 11.74, "magnetic_order": "antiferromagnetic", "kind_of_order_is_decided_in_this_method": true, "net_moment_μB_per_formula_unit": 0.0, "dimensions_of_bonding": 3, "is_polar": false, "nearest_neighbours_Å": {"Mn–N": 2.01, "Zn–Zn": 2.44}, "neighbours": {"Mn1": "2 N at 2.01 Å (90° apart), 6 Zn (4 at 2.75 and 2 at 2.84 Å) and 7 Mn (2 at 2.85, 1 at 2.89 and 4 at 2.93 Å)", "Mn2": "4 N (2 at 2.05 and 2 at 2.06 Å), 1 Zn at 2.66 Å and 11 Mn at 2.85 to 2.93 Å", "Zn": "4 Zn (2 at 2.44 and 2 at 2.85 Å) and 7 Mn (1 at 2.66, 4 at 2.75 and 2 at 2.84 Å)", "N": "6 Mn (2 at 2.01, 2 at 2.05 and 2 at 2.06 Å) [NMn₆ octahedron]"}, "lowest_mixture_of_other_formulas": [{"formula": "Mn3N2", "space_group": "I4/mmm", "share_of_atoms": 0.536, "formation_energy_eV_per_atom": -0.585, "structure_is_from": "the Materials Project"}, {"formula": "MnZn3", "space_group": "Pm-3m", "share_of_atoms": 0.286, "formation_energy_eV_per_atom": -0.101, "structure_is_from": "the Materials Project"}, {"formula": "Mn3ZnN", "space_group": "Pm-3m", "share_of_atoms": 0.179, "formation_energy_eV_per_atom": -0.362, "structure_is_from": "the Materials Project"}], "energy_above_that_mixture_meV_per_atom": 16}, "structure": {"cell": {"a": 2.85, "b": 15.996, "c": 4.122}, "sites": [["Mn", "4c", 0, 0.1125, 0.25], ["Mn", "4c", 0, 0.2929, 0.25], ["Zn", "4c", 0, 0.4591, 0.25], ["N", "4c", 0, 0.7009, 0.25]], "relaxed_in": "r²SCAN", "before_relaxation": {"source": "a calculated one, made by putting other elements into a structure from the Materials Project or the Crystallography Open Database and relaxing it with the learned potential PET-OMat", "space_group": "Cmcm", "cell": {"a": 2.778, "b": 15.651, "c": 4.036}, "sites": [["Mn", "4c", 0, 0.1141, 0.25], ["Mn", "4c", 0, 0.2893, 0.25], ["Zn", "4c", 0, 0.4557, 0.25], ["N", "4c", 0, 0.6994, 0.25]]}}, "notes_on_the_results": {"notes": ["Through its 2 N, Mn1 shares an edge with 1 Mn, and corners with 8 Mn (Mn–N–Mn 90 to 179°). Through its 4 N, Mn2 shares edges with 5 Mn, and corners with 10 Mn (Mn–N–Mn 88 to 179°). That count leaves out Zn.", "The formation energy is relative to antiferromagnetic δ-Mn (lower in r²SCAN than its usual form), hcp Zn and N₂ molecules.", "No other structure of this formula was found to lie lower.", "In its magnetic order, a distortion strains the crystal by up to 1.3% and shifts atoms by up to 0.07 Å, which is averaged out in the structure that is given. Before that averaging, Mn1 has 2 N at 1.98 and 2.04 Å; Mn2 has 4 N (1 at 2.02, 2 at 2.06 and 1 at 2.08 Å).", "It has no gap, as the valence and conduction bands overlap, by at least 0.63 eV."]}, "run_times": {"relaxation_and_ground_state": ["r²SCAN single point, 36 runs (spin-polarised): from 5 s (8 atoms, 120 k-points) to 70 s (16 atoms, 486 k-points) on 4 vCPUs, summing to 10 min.", "r²SCAN single point, 2 runs (16 atoms, 192 k-points, spin-polarised, light settings): 3 s each on one H100 GPU.", "r²SCAN single point, 4 runs (16 atoms, spin-polarised, light settings): from 8 s to 12 s (both of those: 192 k-points) on 16 vCPUs (Intel Xeon), summing to 39 s.", "r²SCAN relaxation, 5 runs (spin-polarised): from 29 s (8 atoms, 450 k-points, 7 steps) to 96 s (8 atoms, 450 k-points, 8 steps) on 4 vCPUs, summing to 4.8 min.", "r²SCAN relaxation (16 atoms, 486 k-points, spin-polarised, 4 steps): 32 s on 16 vCPUs (Intel Xeon).", "r²SCAN relaxation (8 atoms, 1,188 k-points, spin-polarised, 4 steps): 4 s on one H100 GPU.", "r²SCAN single point with band energies, 3 runs (16 atoms, 486 k-points, spin-polarised): from 3 s (bands at 15 k-points) to 4 s (bands at 326 k-points) on one H100 GPU, summing to 11 s.", "Together these used 80 vCPU-minutes and 20 s of an H100."]}}